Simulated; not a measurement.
{"formula": "SrNi4O8", "space_group": "R-3m", "property": "effective masses", "method": {"name": "r²SCAN+U without spin–orbit coupling or phonons, as the bare bands' conductivity masses, averaged over each edge's carriers at 300 K", "program": "The DFT code and BoltzTraP2 26.3.1"}, "notes": ["A carrier's mass is the harmonic mean over directions.", "The distance to the next band is the least at one k-point, among the states within 0.1 eV of the edge.", "The masses are averaged over magnetic domains.", "The moments are held in their order, which a real crystal may have lost at 300 K. Another order, even of nearly the same energy, can halve or double a heavy mass.", "These masses can depend strongly on the U, and with the same U two codes differed by a quarter in one of our tests. Real carriers in such a crystal may hop as small polarons, which are left out.", "The remaining notes are on the crystal's structure and ground state.", "In our tests on oxides of divalent Mn or Ni, the gap in r²SCAN with a U was mostly too narrow, by up to 1.8 eV.", "r²SCAN+U can choose the wrong magnetic order, or give one to a crystal that really has none."], "caution": "Some of these results are doubtful; see the notes after them.", "structure": {"cell": {"a": 5.667, "c": 17.921}, "sites": [["Sr", "3a", 0, 0, 0], ["Ni", "3b", 0, 0, 0.5], ["Ni", "9d", 0.5, 0, 0.5], ["O", "6c", 0, 0, 0.2199], ["O", "18h", 0.1562, 0.8438, 0.1114]], "relaxed_in": "r²SCAN+U (U = 2.4 eV on Ni)", "starting_structure": "a calculated one from the Materials Project"}, "values": {"electron_mass_mₑ": 2.8, "electron_masses_by_direction_mₑ": {"in the ab plane": 2.0, "along c": 15}, "electron_density_of_states_mass_mₑ": 6.8, "effective_density_of_conduction_states_at_300_K_per_cm3": 4.5e+20, "distance_to_the_next_conduction_band_of_its_spin_eV": 0.0, "hole_mass_mₑ": 3.6, "hole_masses_by_direction_mₑ": {"in the ab plane": 2.5, "along c": 32}, "hole_density_of_states_mass_mₑ": 6.1, "effective_density_of_valence_states_at_300_K_per_cm3": 3.8e+20, "distance_to_the_next_valence_band_of_its_spin_eV": 0.13}, "ground_state": {"method": "r²SCAN+U", "program": "dft", "energy_above_hull_meV_per_atom": 37, "magnetic_order": "antiferromagnetic"}, "notes_on_the_results": {"notes": ["The gap of these bands, 0.52 eV, is well under HSE06's, 1.66, but HSE06 can overstate the gaps of such compounds, so either may be the nearer.", "The real crystal may be a metal, without these band edges.", "The magnetic cell is twice as large as the crystal's primitive cell. That folds the bands, so the next band can be the same one, brought from another wavevector.", "The remaining notes are on the crystal's structure and ground state.", "Learned potentials relaxed some other structures of this formula and put them higher, and DFT didn't calculate them, so one may still be lower."], "on_the_method": {"known_error": "We have no test on magnets or on bands as narrow as its holes', whose masses depend strongly on the functional and the U, and whose real carriers often hop as small polarons."}}, "run_times": {"this_property": ["r²SCAN+U single point with band energies, 6 runs (26 atoms, 200 k-points, spin-polarised): from 72 s (bands at 1 k-point) to 5.2 min (bands at 266 k-points) on 16 vCPUs, summing to 20 min.", "BoltzTraP2, band interpolation and Boltzmann transport (26 atoms, 16 bands, 577 irreducible k-points): 8 s on 4 vCPUs (AMD EPYC).", "Together these used 5.4 vCPU-hours."]}}